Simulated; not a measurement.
{"material": "amorphous Zr₀.₇Y₀.₃O₁.₈₅ on 4H-SiC", "family": "amorphous insulators on GaN and silicon carbide", "design": {"channel": "4H-SiC", "host": "Zr", "guest": "Y", "share": 0.3, "nitrogen": 0}, "what": "one periodic stack of amorphous Zr₀.₇Y₀.₃O₁.₈₅ and 4H-SiC(0001), with two interfaces", "formula": "Y10Zr23C120H24O73Si120", "method": "Quenched from the melt with the learned potential PET-MAD, and partly relaxed in r²SCAN with the channel's inner planes held. The barriers use this stack's line-up, HSE06 edges for the channel, and dielectric-dependent PBE0 edges for the vibrating glass. The channel is two mirrored halves, whose backs are capped with hydrogen and face each other across a gap.", "check_against_measurements": {"summary": "Barriers for holes were compared with 18 photoemission values from three groups, mostly of simple oxides on GaN. A change of insulator within one group's values was 0.63 eV off, against 1.03 eV for predicting no change, but among the metal oxides alone it was hardly better than predicting no change. Barriers for electrons failed the same check (1.6 eV off, no better than no change), and oxynitrides, the interface's own dipole and the other properties are unchecked.", "properties": {"barrier for holes": {"bar": "missed, with an error in a change of 0.63 eV, where 0.5 was allowed and predicting no change gives 1.03", "least_change_taken_as_resolved": "0.65 eV"}}, "failed": {"barrier for electrons": "an error in a change of 1.63 eV, against a bar of 0.50 and 1.60 for predicting no change"}}, "caveats": ["The hybrid's gaps of these glasses can miss those of real films by about 2 eV either way. Silica's is 9.9 eV against a measured 8.9 (Afanas'ev and Stesmans, 2000), and MgO's barriers on GaN are 2.3 eV for holes and 0.1 for electrons, against a measured 1.2 and 2.8 (Supardan and colleagues, 2019)."], "caution": "Some of these results are doubtful; see the notes after them.", "quench_ps": 13.8, "barriers_ev": {"electrons": -0.085, "holes": 2.725}, "r2scan_gap_at_one_k_point_ev": 2.271, "largest_force_left_ev_angstrom": 0.121, "structure_from_learned_potential": {"lattice_angstrom": [[9.228, 5.328, 0.0], [-9.228, 5.328, 0.0], [0.0, 0.0, 44.813]], "sites_fractional": [["Si", 0.9995, 0.504, 0.6123], ["Si", 0.1717, 0.8412, 0.6109], ["Si", 0.0036, 0.0122, 0.611], ["Si", 0.1695, 0.3424, 0.6123], ["Si", 0.338, 0.6744, 0.612], ["Si", 0.3391, 0.1729, 0.6112], ["Si", 0.5003, 0.5058, 0.613], ["Si", 0.6705, 0.8425, 0.6125], ["Si", 0.5009, 0.0049, 0.6122], ["Si", 0.6704, 0.3433, 0.6116], ["Si", 0.8397, 0.675, 0.6118], ["Si", 0.8344, 0.1739, 0.6102], ["C", 0.168, 0.6707, 0.5983], ["C", 0.3371, 0.0055, 0.597], ["C", 0.1726, 0.1767, 0.598], ["C", 0.3357, 0.5065, 0.598], ["C", 0.5033, 0.84, 0.5977], ["C", 0.5038, 0.3416, 0.5977], ["C", 0.6695, 0.6728, 0.5994], ["C", 0.8346, 0.0068, 0.597], ["C", 0.6663, 0.173, 0.598], ["C", 0.8363, 0.5069, 0.5975], ["C", 0.0039, 0.8419, 0.5977], ["C", 0.0025, 0.3393, 0.5976], ["Si", 0.1667, 0.667, 0.5558], ["Si", 0.3341, 0.0007, 0.5552], ["Si", 0.1678, 0.1687, 0.5556], ["Si", 0.3336, 0.5008, 0.5557], ["Si", 0.5005, 0.8345, 0.5556], ["Si", 0.5007, 0.335, 0.5556], ["Si", 0.6669, 0.6676, 0.5562], ["Si", 0.8332, 0.0008, 0.5552], ["Si", 0.666, 0.1674, 0.5555], ["Si", 0.8338, 0.5011, 0.5554], ["Si", 0.0005, 0.8346, 0.5555], ["Si", 0.0007, 0.3344, 0.5554], ["C", 0.1667, 0.5, 0.5414], ["C", 0.3333, 0.8333, 0.5414], ["C", 0.1667, 1.0, 0.5414], ["C", 0.3333, 0.3333, 0.5414], ["C", 0.5, 0.6667, 0.5414], ["C", 0.5, 0.1667, 0.5414], ["C", 0.6667, 0.5, 0.5414], ["C", 0.8333, 0.8333, 0.5414], ["C", 0.6667, 1.0, 0.5414], ["C", 0.8333, 0.3333, 0.5414], ["C", 0.0, 0.6667, 0.5414], ["C", 0.0, 0.1667, 0.5414], ["Si", 0.1667, 0.5, 0.4992], ["Si", 0.3333, 0.8333, 0.4992], ["Si", 0.1667, 1.0, 0.4992], ["Si", 0.3333, 0.3333, 0.4992], ["Si", 0.5, 0.6667, 0.4992], ["Si", 0.5, 0.1667, 0.4992], ["Si", 0.6667, 0.5, 0.4992], ["Si", 0.8333, 0.8333, 0.4992], ["Si", 0.6667, 1.0, 0.4992], ["Si", 0.8333, 0.3333, 0.4992], ["Si", 0.0, 0.6667, 0.4992], ["Si", 0.0, 0.1667, 0.4992], ["C", 0.1667, 0.6667, 0.4851], ["C", 0.3333, 0.0, 0.4851], ["C", 0.1667, 0.1667, 0.4851], ["C", 0.3333, 0.5, 0.4851], ["C", 0.5, 0.8333, 0.4851], ["C", 0.5, 0.3333, 0.4851], ["C", 0.6667, 0.6667, 0.4851], ["C", 0.8333, 0.0, 0.4851], ["C", 0.6667, 0.1667, 0.4851], ["C", 0.8333, 0.5, 0.4851], ["C", 0.0, 0.8333, 0.4851], ["C", 0.0, 0.3333, 0.4851], ["Si", 0.1667, 0.6667, 0.443], ["Si", 0.3333, 0.0, 0.443], ["Si", 0.1667, 0.1667, 0.443], ["Si", 0.3333, 0.5, 0.443], ["Si", 0.5, 0.8333, 0.443], ["Si", 0.5, 0.3333, 0.443], ["Si", 0.6667, 0.6667, 0.443], ["Si", 0.8333, 0.0, 0.443], ["Si", 0.6667, 0.1667, 0.443], ["Si", 0.8333, 0.5, 0.443], ["Si", 0.0, 0.8333, 0.443], ["Si", 0.0, 0.3333, 0.443], ["C", 1.0, 0.5, 0.429], ["C", 0.1667, 0.8333, 0.429], ["C", 0.0, 0.0, 0.429], ["C", 0.1667, 0.3333, 0.429], ["C", 0.3333, 0.6667, 0.429], ["C", 0.3333, 0.1667, 0.429], ["C", 0.5, 0.5, 0.429], ["C", 0.6667, 0.8333, 0.429], ["C", 0.5, 1.0, 0.429], ["C", 0.6667, 0.3333, 0.429], ["C", 0.8333, 0.6667, 0.429], ["C", 0.8333, 0.1667, 0.429], ["Si", 1.0, 0.5, 0.3868], ["Si", 0.1667, 0.8333, 0.3868], ["Si", 0.0, 0.0, 0.3868], ["Si", 0.1667, 0.3333, 0.3868], ["Si", 0.3333, 0.6667, 0.3868], ["Si", 0.3333, 0.1667, 0.3868], ["Si", 0.5, 0.5, 0.3868], ["Si", 0.6667, 0.8333, 0.3868], ["Si", 0.5, 1.0, 0.3868], ["Si", 0.6667, 0.3333, 0.3868], ["Si", 0.8333, 0.6667, 0.3868], ["Si", 0.8333, 0.1667, 0.3868], ["C", 0.1667, 0.6667, 0.3727], ["C", 0.3333, 0.0, 0.3727], ["C", 0.1667, 0.1667, 0.3727], ["C", 0.3333, 0.5, 0.3727], ["C", 0.5, 0.8333, 0.3727], ["C", 0.5, 0.3333, 0.3727], ["C", 0.6667, 0.6667, 0.3727], ["C", 0.8333, 0.0, 0.3727], ["C", 0.6667, 0.1667, 0.3727], ["C", 0.8333, 0.5, 0.3727], ["C", 0.0, 0.8333, 0.3727], ["C", 0.0, 0.3333, 0.3727], ["H", 0.1667, 0.6667, 0.3488], ["H", 0.3333, 0.0, 0.3488], ["H", 0.1667, 0.1667, 0.3488], ["H", 0.3333, 0.5, 0.3488], ["H", 0.5, 0.8333, 0.3488], ["H", 0.5, 0.3333, 0.3488], ["H", 0.6667, 0.6667, 0.3488], ["H", 0.8333, 0.0, 0.3488], ["H", 0.6667, 0.1667, 0.3488], ["H", 0.8333, 0.5, 0.3488], ["H", 0.0, 0.8333, 0.3488], ["H", 0.0, 0.3333, 0.3488], ["Si", 0.0014, 0.4983, 0.9993], ["Si", 0.1645, 0.8309, 0.0009], ["Si", 0.9969, 1.0, 0.9995], ["Si", 0.1735, 0.3378, 0.9989], ["Si", 0.332, 0.6686, 0.0003], ["Si", 0.3318, 0.1663, 0.9991], ["Si", 0.5033, 0.5048, 0.9977], ["Si", 0.6624, 0.8339, 0.999], ["Si", 0.4934, 0.9968, 0.0004], ["Si", 0.669, 0.3367, 0.9982], ["Si", 0.8354, 0.6667, 0.0003], ["Si", 0.8288, 0.1638, 0.9997], ["C", 0.1637, 0.6647, 0.0142], ["C", 0.3298, 0.9997, 0.0145], ["C", 0.1656, 0.1673, 0.0132], ["C", 0.3364, 0.5024, 0.0138], ["C", 0.4985, 0.8339, 0.0144], ["C", 0.5008, 0.3349, 0.0119], ["C", 0.6686, 0.6687, 0.0132], ["C", 0.831, 0.9996, 0.0135], ["C", 0.6643, 0.1676, 0.0132], ["C", 0.8348, 0.4997, 0.0134], ["C", 0.9989, 0.8343, 0.0141], ["C", 0.0004, 0.3314, 0.0127], ["Si", 0.1659, 0.6661, 0.0562], ["Si", 0.3327, 0.0001, 0.0562], ["Si", 0.1665, 0.1669, 0.0557], ["Si", 0.3342, 0.5003, 0.0558], ["Si", 0.4999, 0.8333, 0.0562], ["Si", 0.5002, 0.3337, 0.0552], ["Si", 0.6667, 0.6669, 0.0556], ["Si", 0.8329, 0.9999, 0.0559], ["Si", 0.6662, 0.1671, 0.0557], ["Si", 0.8335, 0.4997, 0.0559], ["Si", 0.9996, 0.8336, 0.0562], ["Si", 0.0003, 0.333, 0.0556], ["C", 0.1667, 0.5, 0.0701], ["C", 0.3333, 0.8333, 0.0701], ["C", 0.1667, 1.0, 0.0701], ["C", 0.3333, 0.3333, 0.0701], ["C", 0.5, 0.6667, 0.0701], ["C", 0.5, 0.1667, 0.0701], ["C", 0.6667, 0.5, 0.0701], ["C", 0.8333, 0.8333, 0.0701], ["C", 0.6667, 1.0, 0.0701], ["C", 0.8333, 0.3333, 0.0701], ["C", 0.0, 0.6667, 0.0701], ["C", 0.0, 0.1667, 0.0701], ["Si", 0.1667, 0.5, 0.1124], ["Si", 0.3333, 0.8333, 0.1124], ["Si", 0.1667, 1.0, 0.1124], ["Si", 0.3333, 0.3333, 0.1124], ["Si", 0.5, 0.6667, 0.1124], ["Si", 0.5, 0.1667, 0.1124], ["Si", 0.6667, 0.5, 0.1124], ["Si", 0.8333, 0.8333, 0.1124], ["Si", 0.6667, 1.0, 0.1124], ["Si", 0.8333, 0.3333, 0.1124], ["Si", 0.0, 0.6667, 0.1124], ["Si", 0.0, 0.1667, 0.1124], ["C", 0.1667, 0.6667, 0.1264], ["C", 0.3333, 0.0, 0.1264], ["C", 0.1667, 0.1667, 0.1264], ["C", 0.3333, 0.5, 0.1264], ["C", 0.5, 0.8333, 0.1264], ["C", 0.5, 0.3333, 0.1264], ["C", 0.6667, 0.6667, 0.1264], ["C", 0.8333, 0.0, 0.1264], ["C", 0.6667, 0.1667, 0.1264], ["C", 0.8333, 0.5, 0.1264], ["C", 0.0, 0.8333, 0.1264], ["C", 0.0, 0.3333, 0.1264], ["Si", 0.1667, 0.6667, 0.1686], ["Si", 0.3333, 0.0, 0.1686], ["Si", 0.1667, 0.1667, 0.1686], ["Si", 0.3333, 0.5, 0.1686], ["Si", 0.5, 0.8333, 0.1686], ["Si", 0.5, 0.3333, 0.1686], ["Si", 0.6667, 0.6667, 0.1686], ["Si", 0.8333, 0.0, 0.1686], ["Si", 0.6667, 0.1667, 0.1686], ["Si", 0.8333, 0.5, 0.1686], ["Si", 0.0, 0.8333, 0.1686], ["Si", 0.0, 0.3333, 0.1686], ["C", 1.0, 0.5, 0.1825], ["C", 0.1667, 0.8333, 0.1825], ["C", 0.0, 0.0, 0.1825], ["C", 0.1667, 0.3333, 0.1825], ["C", 0.3333, 0.6667, 0.1825], ["C", 0.3333, 0.1667, 0.1825], ["C", 0.5, 0.5, 0.1825], ["C", 0.6667, 0.8333, 0.1825], ["C", 0.5, 1.0, 0.1825], ["C", 0.6667, 0.3333, 0.1825], ["C", 0.8333, 0.6667, 0.1825], ["C", 0.8333, 0.1667, 0.1825], ["Si", 1.0, 0.5, 0.2247], ["Si", 0.1667, 0.8333, 0.2247], ["Si", 0.0, 0.0, 0.2247], ["Si", 0.1667, 0.3333, 0.2247], ["Si", 0.3333, 0.6667, 0.2247], ["Si", 0.3333, 0.1667, 0.2247], ["Si", 0.5, 0.5, 0.2247], ["Si", 0.6667, 0.8333, 0.2247], ["Si", 0.5, 1.0, 0.2247], ["Si", 0.6667, 0.3333, 0.2247], ["Si", 0.8333, 0.6667, 0.2247], ["Si", 0.8333, 0.1667, 0.2247], ["C", 0.1667, 0.6667, 0.2388], ["C", 0.3333, 0.0, 0.2388], ["C", 0.1667, 0.1667, 0.2388], ["C", 0.3333, 0.5, 0.2388], ["C", 0.5, 0.8333, 0.2388], ["C", 0.5, 0.3333, 0.2388], ["C", 0.6667, 0.6667, 0.2388], ["C", 0.8333, 0.0, 0.2388], ["C", 0.6667, 0.1667, 0.2388], ["C", 0.8333, 0.5, 0.2388], ["C", 0.0, 0.8333, 0.2388], ["C", 0.0, 0.3333, 0.2388], ["H", 0.1667, 0.6667, 0.2627], ["H", 0.3333, 0.0, 0.2627], ["H", 0.1667, 0.1667, 0.2627], ["H", 0.3333, 0.5, 0.2627], ["H", 0.5, 0.8333, 0.2627], ["H", 0.5, 0.3333, 0.2627], ["H", 0.6667, 0.6667, 0.2627], ["H", 0.8333, 0.0, 0.2627], ["H", 0.6667, 0.1667, 0.2627], ["H", 0.8333, 0.5, 0.2627], ["H", 0.0, 0.8333, 0.2627], ["H", 0.0, 0.3333, 0.2627], ["O", 0.6469, 0.174, 0.6993], ["O", 0.3241, 0.6715, 0.9646], ["O", 0.8578, 0.7059, 0.7097], ["Zr", 0.3075, 0.8129, 0.6803], ["O", 0.5685, 0.8151, 0.8302], ["O", 0.8575, 0.6799, 0.6487], ["O", 0.1173, 0.7695, 0.7001], ["O", 0.3169, 0.1534, 0.9624], ["O", 0.1418, 0.3505, 0.7117], ["O", 0.1854, 0.4432, 0.9011], ["O", 0.924, 0.0284, 0.7885], ["Zr", 0.548, 0.0516, 0.7375], ["O", 0.4803, 0.1939, 0.7552], ["O", 0.4839, 0.502, 0.6497], ["Zr", 0.8736, 0.5954, 0.808], ["O", 0.6313, 0.2958, 0.8648], ["Y", 0.2744, 0.8137, 0.7984], ["Zr", 0.7015, 0.9743, 0.7944], ["O", 0.3602, 0.1744, 0.647], ["O", 0.9369, 0.17, 0.8892], ["O", 0.3558, 0.2921, 0.6997], ["O", 0.0042, 0.4013, 0.8509], ["Y", 0.1554, 0.2583, 0.8688], ["O", 0.8318, 0.3366, 0.9108], ["Zr", 0.3416, 0.4842, 0.6816], ["Zr", 0.5075, 0.238, 0.6799], ["O", 0.4935, 0.9427, 0.7794], ["O", 0.2498, 0.8458, 0.849], ["O", 0.1486, 0.9171, 0.7803], ["Zr", 0.1658, 0.9826, 0.94], ["O", 0.9969, 0.4884, 0.9617], ["O", 0.2623, 0.9944, 0.9007], ["Zr", 0.0429, 0.784, 0.7415], ["O", 0.6873, 0.3473, 0.9607], ["O", 0.5119, 0.5204, 0.9614], ["Zr", 0.125, 0.0782, 0.8037], ["O", 0.4307, 0.5703, 0.7221], ["O", 0.1819, 0.7084, 0.7522], ["Zr", 0.5367, 0.8365, 0.8746], ["O", 0.5819, 0.5188, 0.8312], ["Y", 0.7754, 0.7802, 0.9326], ["O", 0.7295, 0.5607, 0.9073], ["Zr", 0.1739, 0.5949, 0.8751], ["O", 0.0633, 0.6065, 0.8086], ["Zr", 0.0642, 0.8393, 0.8725], ["O", 0.153, 0.277, 0.8213], ["Zr", 0.5281, 0.3143, 0.7935], ["O", 0.2389, 0.6084, 0.6965], ["O", 0.1834, 0.8499, 0.6474], ["Zr", 0.5953, 0.4571, 0.8731], ["O", 0.3655, 0.0369, 0.707], ["O", 0.8304, 0.1825, 0.647], ["Y", 0.3811, 0.5725, 0.9335], ["O", 0.8451, 0.6604, 0.9629], ["O", 0.6386, 0.4376, 0.7029], ["Zr", 0.8667, 0.5214, 0.9321], ["O", 0.203, 0.206, 0.7663], ["O", 0.3466, 0.683, 0.6484], ["O", 0.7326, 0.3867, 0.8035], ["O", 0.8759, 0.1205, 0.6993], ["Zr", 0.6833, 0.0157, 0.6767], ["Y", 0.634, 0.1423, 0.9362], ["Zr", 0.122, 0.4438, 0.8097], ["O", 0.1869, 0.3511, 0.962], ["O", 0.6761, 0.3579, 0.6488], ["O", 0.0058, 0.0265, 0.6466], ["O", 0.9805, 0.4885, 0.6489], ["O", 0.388, 0.3144, 0.8796], ["O", 0.7554, 0.1137, 0.8295], ["Y", 0.9783, 0.1671, 0.7447], ["O", 0.1283, 0.0409, 0.8506], ["Y", 0.0033, 0.2964, 0.9341], ["O", 0.366, 0.1599, 0.8165], ["Y", 0.6465, 0.6075, 0.7371], ["O", 0.5022, 0.0029, 0.6497], ["O", 0.7443, 0.0937, 0.7554], ["Zr", 0.8308, 0.5261, 0.682], ["O", 0.3137, 0.5935, 0.7839], ["O", 0.4824, 0.9954, 0.9644], ["O", 0.8183, 0.1588, 0.9624], ["O", 0.2947, 0.5758, 0.8403], ["Y", 0.0158, 0.881, 0.676], ["Zr", 0.9885, 0.3287, 0.679], ["O", 0.9024, 0.72, 0.8434], ["O", 0.6045, 0.7253, 0.8966], ["Zr", 0.4969, 0.6235, 0.8059], ["Zr", 0.2227, 0.5436, 0.7401], ["O", 0.0581, 0.3833, 0.7668], ["O", 0.1659, 0.3592, 0.6498], ["O", 0.9935, 0.9908, 0.9623], ["O", 0.8594, 0.6628, 0.7676], ["O", 0.1574, 0.8283, 0.9641], ["O", 0.9845, 0.8855, 0.9085], ["O", 0.6771, 0.8646, 0.6488], ["O", 0.078, 0.9884, 0.7234], ["Zr", 0.8075, 0.2292, 0.8668], ["Zr", 0.2855, 0.1504, 0.732], ["O", 0.3555, 0.732, 0.897], ["O", 0.659, 0.8359, 0.9627], ["O", 0.9248, 0.4366, 0.705], ["O", 0.609, 0.0428, 0.8882], ["O", 0.6403, 0.7643, 0.7772], ["Y", 0.392, 0.1036, 0.8628], ["O", 0.0318, 0.6439, 0.896], ["O", 0.512, 0.473, 0.7749], ["O", 0.5094, 0.8899, 0.7064]]}, "structure_after_r2scan": {"lattice_angstrom": [[9.228, 5.328, 0.0], [-9.228, 5.328, 0.0], [0.0, 0.0, 44.813]], "sites_fractional": [["Si", 0.9978, 0.4989, 0.6125], ["Si", 0.1696, 0.8367, 0.6126], ["Si", 0.0015, 0.007, 0.6114], ["Si", 0.1673, 0.3368, 0.6119], ["Si", 0.3346, 0.6734, 0.6117], ["Si", 0.3362, 0.1692, 0.6114], ["Si", 0.4964, 0.5003, 0.6135], ["Si", 0.6678, 0.8369, 0.6119], ["Si", 0.5016, 0.0057, 0.6116], ["Si", 0.6694, 0.339, 0.6107], ["Si", 0.8359, 0.669, 0.6118], ["Si", 0.8317, 0.1684, 0.6104], ["C", 0.1648, 0.6676, 0.5984], ["C", 0.3341, 0.0016, 0.5977], ["C", 0.1701, 0.1719, 0.5979], ["C", 0.3334, 0.5042, 0.5985], ["C", 0.502, 0.8382, 0.5977], ["C", 0.5016, 0.3377, 0.5978], ["C", 0.6661, 0.6674, 0.5995], ["C", 0.8332, 0.0025, 0.5972], ["C", 0.6669, 0.171, 0.5972], ["C", 0.8353, 0.5034, 0.5974], ["C", 0.0021, 0.8373, 0.5984], ["C", 0.0005, 0.3346, 0.5978], ["Si", 0.1658, 0.6666, 0.5558], ["Si", 0.3333, 0.9998, 0.5555], ["Si", 0.1674, 0.1677, 0.5556], ["Si", 0.3333, 0.5006, 0.5558], ["Si", 0.5004, 0.8344, 0.5555], ["Si", 0.5003, 0.3344, 0.5556], ["Si", 0.6662, 0.6663, 0.5561], ["Si", 0.8331, 0.0002, 0.5553], ["Si", 0.6663, 0.1671, 0.5551], ["Si", 0.8338, 0.5006, 0.5553], ["Si", 0.0006, 0.8339, 0.5558], ["Si", 0.0003, 0.3336, 0.5555], ["C", 0.1667, 0.5, 0.5414], ["C", 0.3333, 0.8333, 0.5414], ["C", 0.1667, 1.0, 0.5414], ["C", 0.3333, 0.3333, 0.5414], ["C", 0.5, 0.6667, 0.5414], ["C", 0.5, 0.1667, 0.5414], ["C", 0.6667, 0.5, 0.5414], ["C", 0.8333, 0.8333, 0.5414], ["C", 0.6667, 1.0, 0.5414], ["C", 0.8333, 0.3333, 0.5414], ["C", 0.0, 0.6667, 0.5414], ["C", 0.0, 0.1667, 0.5414], ["Si", 0.1667, 0.5, 0.4992], ["Si", 0.3333, 0.8333, 0.4992], ["Si", 0.1667, 1.0, 0.4992], ["Si", 0.3333, 0.3333, 0.4992], ["Si", 0.5, 0.6667, 0.4992], ["Si", 0.5, 0.1667, 0.4992], ["Si", 0.6667, 0.5, 0.4992], ["Si", 0.8333, 0.8333, 0.4992], ["Si", 0.6667, 1.0, 0.4992], ["Si", 0.8333, 0.3333, 0.4992], ["Si", 0.0, 0.6667, 0.4992], ["Si", 0.0, 0.1667, 0.4992], ["C", 0.1667, 0.6667, 0.4851], ["C", 0.3333, 0.0, 0.4851], ["C", 0.1667, 0.1667, 0.4851], ["C", 0.3333, 0.5, 0.4851], ["C", 0.5, 0.8333, 0.4851], ["C", 0.5, 0.3333, 0.4851], ["C", 0.6667, 0.6667, 0.4851], ["C", 0.8333, 0.0, 0.4851], ["C", 0.6667, 0.1667, 0.4851], ["C", 0.8333, 0.5, 0.4851], ["C", 0.0, 0.8333, 0.4851], ["C", 0.0, 0.3333, 0.4851], ["Si", 0.1667, 0.6667, 0.443], ["Si", 0.3333, 0.0, 0.443], ["Si", 0.1667, 0.1667, 0.443], ["Si", 0.3333, 0.5, 0.443], ["Si", 0.5, 0.8333, 0.443], ["Si", 0.5, 0.3333, 0.443], ["Si", 0.6667, 0.6667, 0.443], ["Si", 0.8333, 0.0, 0.443], ["Si", 0.6667, 0.1667, 0.443], ["Si", 0.8333, 0.5, 0.443], ["Si", 0.0, 0.8333, 0.443], ["Si", 0.0, 0.3333, 0.443], ["C", 1.0, 0.5, 0.429], ["C", 0.1667, 0.8333, 0.429], ["C", 0.0, 0.0, 0.429], ["C", 0.1667, 0.3333, 0.429], ["C", 0.3333, 0.6667, 0.429], ["C", 0.3333, 0.1667, 0.429], ["C", 0.5, 0.5, 0.429], ["C", 0.6667, 0.8333, 0.429], ["C", 0.5, 1.0, 0.429], ["C", 0.6667, 0.3333, 0.429], ["C", 0.8333, 0.6667, 0.429], ["C", 0.8333, 0.1667, 0.429], ["Si", 1.0, 0.5, 0.3868], ["Si", 0.1667, 0.8333, 0.3868], ["Si", 0.0, 0.0, 0.3868], ["Si", 0.1667, 0.3333, 0.3868], ["Si", 0.3333, 0.6667, 0.3868], ["Si", 0.3333, 0.1667, 0.3868], ["Si", 0.5, 0.5, 0.3868], ["Si", 0.6667, 0.8333, 0.3868], ["Si", 0.5, 1.0, 0.3868], ["Si", 0.6667, 0.3333, 0.3868], ["Si", 0.8333, 0.6667, 0.3868], ["Si", 0.8333, 0.1667, 0.3868], ["C", 0.1667, 0.6667, 0.3727], ["C", 0.3333, 0.0, 0.3727], ["C", 0.1667, 0.1667, 0.3727], ["C", 0.3333, 0.5, 0.3727], ["C", 0.5, 0.8333, 0.3727], ["C", 0.5, 0.3333, 0.3727], ["C", 0.6667, 0.6667, 0.3727], ["C", 0.8333, 0.0, 0.3727], ["C", 0.6667, 0.1667, 0.3727], ["C", 0.8333, 0.5, 0.3727], ["C", 0.0, 0.8333, 0.3727], ["C", 0.0, 0.3333, 0.3727], ["H", 0.1667, 0.6667, 0.3488], ["H", 0.3333, 0.0, 0.3488], ["H", 0.1667, 0.1667, 0.3488], ["H", 0.3333, 0.5, 0.3488], ["H", 0.5, 0.8333, 0.3488], ["H", 0.5, 0.3333, 0.3488], ["H", 0.6667, 0.6667, 0.3488], ["H", 0.8333, 0.0, 0.3488], ["H", 0.6667, 0.1667, 0.3488], ["H", 0.8333, 0.5, 0.3488], ["H", 0.0, 0.8333, 0.3488], ["H", 0.0, 0.3333, 0.3488], ["Si", 0.0006, 0.4932, 0.9995], ["Si", 0.1638, 0.8273, 0.0014], ["Si", 0.9974, 0.9997, 0.9996], ["Si", 0.1716, 0.3337, 0.9994], ["Si", 0.3329, 0.6662, 0.9998], ["Si", 0.3289, 0.1596, 0.9985], ["Si", 0.5027, 0.5019, 0.9975], ["Si", 0.665, 0.8321, 0.999], ["Si", 0.492, 0.992, 0.0013], ["Si", 0.6672, 0.3295, 0.9984], ["Si", 0.8351, 0.6596, 0.0002], ["Si", 0.8271, 0.1596, 0.0009], ["C", 0.164, 0.6613, 0.014], ["C", 0.3287, 0.9961, 0.0148], ["C", 0.1663, 0.1651, 0.0133], ["C", 0.3359, 0.4996, 0.0135], ["C", 0.4993, 0.83, 0.0145], ["C", 0.4989, 0.3306, 0.011], ["C", 0.6689, 0.6649, 0.0129], ["C", 0.8315, 0.9968, 0.0141], ["C", 0.6626, 0.163, 0.014], ["C", 0.8337, 0.4939, 0.0137], ["C", 0.9976, 0.8312, 0.0136], ["C", 0.9997, 0.3277, 0.0132], ["Si", 0.166, 0.6654, 0.0562], ["Si", 0.3323, 0.9995, 0.0564], ["Si", 0.1667, 0.1665, 0.0557], ["Si", 0.3342, 0.5, 0.0557], ["Si", 0.5, 0.8325, 0.0562], ["Si", 0.4996, 0.3328, 0.0549], ["Si", 0.6668, 0.6664, 0.0555], ["Si", 0.833, 0.9992, 0.0561], ["Si", 0.6658, 0.1663, 0.0561], ["Si", 0.8333, 0.4986, 0.056], ["Si", 0.9991, 0.8332, 0.056], ["Si", 0.0001, 0.3323, 0.0558], ["C", 0.1667, 0.5, 0.0701], ["C", 0.3333, 0.8333, 0.0701], ["C", 0.1667, 1.0, 0.0701], ["C", 0.3333, 0.3333, 0.0701], ["C", 0.5, 0.6667, 0.0701], ["C", 0.5, 0.1667, 0.0701], ["C", 0.6667, 0.5, 0.0701], ["C", 0.8333, 0.8333, 0.0701], ["C", 0.6667, 1.0, 0.0701], ["C", 0.8333, 0.3333, 0.0701], ["C", 0.0, 0.6667, 0.0701], ["C", 0.0, 0.1667, 0.0701], ["Si", 0.1667, 0.5, 0.1124], ["Si", 0.3333, 0.8333, 0.1124], ["Si", 0.1667, 1.0, 0.1124], ["Si", 0.3333, 0.3333, 0.1124], ["Si", 0.5, 0.6667, 0.1124], ["Si", 0.5, 0.1667, 0.1124], ["Si", 0.6667, 0.5, 0.1124], ["Si", 0.8333, 0.8333, 0.1124], ["Si", 0.6667, 1.0, 0.1124], ["Si", 0.8333, 0.3333, 0.1124], ["Si", 0.0, 0.6667, 0.1124], ["Si", 0.0, 0.1667, 0.1124], ["C", 0.1667, 0.6667, 0.1264], ["C", 0.3333, 0.0, 0.1264], ["C", 0.1667, 0.1667, 0.1264], ["C", 0.3333, 0.5, 0.1264], ["C", 0.5, 0.8333, 0.1264], ["C", 0.5, 0.3333, 0.1264], ["C", 0.6667, 0.6667, 0.1264], ["C", 0.8333, 0.0, 0.1264], ["C", 0.6667, 0.1667, 0.1264], ["C", 0.8333, 0.5, 0.1264], ["C", 0.0, 0.8333, 0.1264], ["C", 0.0, 0.3333, 0.1264], ["Si", 0.1667, 0.6667, 0.1686], ["Si", 0.3333, 0.0, 0.1686], ["Si", 0.1667, 0.1667, 0.1686], ["Si", 0.3333, 0.5, 0.1686], ["Si", 0.5, 0.8333, 0.1686], ["Si", 0.5, 0.3333, 0.1686], ["Si", 0.6667, 0.6667, 0.1686], ["Si", 0.8333, 0.0, 0.1686], ["Si", 0.6667, 0.1667, 0.1686], ["Si", 0.8333, 0.5, 0.1686], ["Si", 0.0, 0.8333, 0.1686], ["Si", 0.0, 0.3333, 0.1686], ["C", 1.0, 0.5, 0.1825], ["C", 0.1667, 0.8333, 0.1825], ["C", 0.0, 0.0, 0.1825], ["C", 0.1667, 0.3333, 0.1825], ["C", 0.3333, 0.6667, 0.1825], ["C", 0.3333, 0.1667, 0.1825], ["C", 0.5, 0.5, 0.1825], ["C", 0.6667, 0.8333, 0.1825], ["C", 0.5, 1.0, 0.1825], ["C", 0.6667, 0.3333, 0.1825], ["C", 0.8333, 0.6667, 0.1825], ["C", 0.8333, 0.1667, 0.1825], ["Si", 1.0, 0.5, 0.2247], ["Si", 0.1667, 0.8333, 0.2247], ["Si", 0.0, 0.0, 0.2247], ["Si", 0.1667, 0.3333, 0.2247], ["Si", 0.3333, 0.6667, 0.2247], ["Si", 0.3333, 0.1667, 0.2247], ["Si", 0.5, 0.5, 0.2247], ["Si", 0.6667, 0.8333, 0.2247], ["Si", 0.5, 1.0, 0.2247], ["Si", 0.6667, 0.3333, 0.2247], ["Si", 0.8333, 0.6667, 0.2247], ["Si", 0.8333, 0.1667, 0.2247], ["C", 0.1667, 0.6667, 0.2388], ["C", 0.3333, 0.0, 0.2388], ["C", 0.1667, 0.1667, 0.2388], ["C", 0.3333, 0.5, 0.2388], ["C", 0.5, 0.8333, 0.2388], ["C", 0.5, 0.3333, 0.2388], ["C", 0.6667, 0.6667, 0.2388], ["C", 0.8333, 0.0, 0.2388], ["C", 0.6667, 0.1667, 0.2388], ["C", 0.8333, 0.5, 0.2388], ["C", 0.0, 0.8333, 0.2388], ["C", 0.0, 0.3333, 0.2388], ["H", 0.1667, 0.6667, 0.2627], ["H", 0.3333, 0.0, 0.2627], ["H", 0.1667, 0.1667, 0.2627], ["H", 0.3333, 0.5, 0.2627], ["H", 0.5, 0.8333, 0.2627], ["H", 0.5, 0.3333, 0.2627], ["H", 0.6667, 0.6667, 0.2627], ["H", 0.8333, 0.0, 0.2627], ["H", 0.6667, 0.1667, 0.2627], ["H", 0.8333, 0.5, 0.2627], ["H", 0.0, 0.8333, 0.2627], ["H", 0.0, 0.3333, 0.2627], ["O", 0.6002, 0.1261, 0.703], ["O", 0.3277, 0.6671, 0.964], ["O", 0.8312, 0.6822, 0.7109], ["Zr", 0.267, 0.752, 0.6829], ["O", 0.5373, 0.7513, 0.8311], ["O", 0.8469, 0.6658, 0.6487], ["O", 0.054, 0.6909, 0.6966], ["O", 0.3068, 0.1345, 0.9618], ["O", 0.1209, 0.2924, 0.7112], ["O", 0.1624, 0.4107, 0.9007], ["O", 0.894, 0.9658, 0.7888], ["Zr", 0.5143, 0.9863, 0.7392], ["O", 0.4623, 0.141, 0.7575], ["O", 0.4729, 0.4857, 0.6504], ["Zr", 0.852, 0.5484, 0.8081], ["O", 0.596, 0.2322, 0.8681], ["Y", 0.2427, 0.7572, 0.797], ["Zr", 0.6754, 0.9138, 0.7953], ["O", 0.3527, 0.1739, 0.6476], ["O", 0.9291, 0.1283, 0.8896], ["O", 0.3469, 0.2349, 0.7021], ["O", 0.9797, 0.3486, 0.8504], ["Y", 0.1429, 0.2373, 0.8673], ["O", 0.8257, 0.3001, 0.9111], ["Zr", 0.3253, 0.4086, 0.6835], ["Zr", 0.5148, 0.2211, 0.6772], ["O", 0.4653, 0.8847, 0.7812], ["O", 0.2139, 0.7784, 0.8486], ["O", 0.1204, 0.8615, 0.7803], ["Zr", 0.1471, 0.9636, 0.9401], ["O", 0.9943, 0.4759, 0.9623], ["O", 0.2244, 0.941, 0.9004], ["Zr", 0.0173, 0.7385, 0.74], ["O", 0.6832, 0.3288, 0.9611], ["O", 0.5135, 0.5224, 0.9607], ["Zr", 0.0947, 0.0216, 0.8044], ["O", 0.4026, 0.5161, 0.7227], ["O", 0.1476, 0.6471, 0.7503], ["Zr", 0.531, 0.7959, 0.8751], ["O", 0.542, 0.4519, 0.8323], ["Y", 0.7277, 0.7164, 0.9345], ["O", 0.7033, 0.5048, 0.908], ["Zr", 0.1543, 0.5629, 0.8715], ["O", 0.038, 0.5506, 0.8096], ["Zr", 0.0279, 0.7915, 0.8749], ["O", 0.1124, 0.2139, 0.8198], ["Zr", 0.5061, 0.2653, 0.7951], ["O", 0.2049, 0.5429, 0.6947], ["O", 0.1765, 0.8401, 0.6498], ["Zr", 0.5665, 0.3999, 0.8748], ["O", 0.2972, 0.9243, 0.7193], ["O", 0.8225, 0.1684, 0.6473], ["Y", 0.3508, 0.5411, 0.9333], ["O", 0.8409, 0.639, 0.9631], ["O", 0.6297, 0.4128, 0.7014], ["Zr", 0.8578, 0.4882, 0.9326], ["O", 0.1784, 0.148, 0.7668], ["O", 0.338, 0.693, 0.6477], ["O", 0.7106, 0.3395, 0.8065], ["O", 0.85, 0.088, 0.6988], ["Zr", 0.6608, 0.9909, 0.6759], ["Y", 0.6268, 0.1174, 0.9366], ["Zr", 0.0903, 0.3843, 0.8081], ["O", 0.1822, 0.344, 0.9624], ["O", 0.6768, 0.3487, 0.6481], ["O", 0.0025, 0.0161, 0.6473], ["O", 0.9799, 0.479, 0.6492], ["O", 0.3575, 0.2608, 0.8814], ["O", 0.7227, 0.0445, 0.8329], ["Y", 0.9513, 0.1057, 0.7432], ["O", 0.1044, 0.9895, 0.8509], ["Y", 0.9918, 0.2503, 0.9341], ["O", 0.3395, 0.1086, 0.8167], ["Y", 0.6262, 0.5662, 0.7381], ["O", 0.5133, 0.0237, 0.6489], ["O", 0.7142, 0.0262, 0.7558], ["Zr", 0.834, 0.5149, 0.6818], ["O", 0.2818, 0.5376, 0.7837], ["O", 0.4756, 0.9848, 0.9656], ["O", 0.8121, 0.1492, 0.9641], ["O", 0.2634, 0.4941, 0.8399], ["Y", 0.9975, 0.8615, 0.6759], ["Zr", 0.9809, 0.3048, 0.6785], ["O", 0.8736, 0.6689, 0.8435], ["O", 0.5689, 0.6619, 0.8974], ["Zr", 0.462, 0.5606, 0.8069], ["Zr", 0.195, 0.4856, 0.7393], ["O", 0.0301, 0.3234, 0.7652], ["O", 0.1624, 0.3412, 0.6495], ["O", 0.9998, 0.005, 0.9622], ["O", 0.8386, 0.6114, 0.7669], ["O", 0.1515, 0.8203, 0.9647], ["O", 0.9459, 0.83, 0.9108], ["O", 0.6696, 0.8499, 0.6484], ["O", 0.0515, 0.9469, 0.7238], ["Zr", 0.7892, 0.1776, 0.8682], ["Zr", 0.2681, 0.0907, 0.7349], ["O", 0.3394, 0.6954, 0.8933], ["O", 0.6693, 0.8364, 0.9628], ["O", 0.8927, 0.3884, 0.7038], ["O", 0.6112, 0.9963, 0.8925], ["O", 0.6109, 0.7061, 0.7785], ["Y", 0.3529, 0.0502, 0.8629], ["O", 0.0123, 0.6006, 0.8952], ["O", 0.4871, 0.4197, 0.7753], ["O", 0.4863, 0.8445, 0.7041]]}, "definitions": "The barrier for holes is the channel's valence edge less the insulator's, and that for electrons is the insulator's conduction edge less the channel's. By our own rule, the glass's valence edge passes over one filled level for every 20 anions, which in oxides usually puts it 0.2 to 0.7 eV under the highest, and with nitrogen can put it further. Its conduction edge passes over up to as many empty levels that are spread over fewer than ten atoms.", "notes_on_the_results": {"known_limit": "Against 12 measured cases on GaN and SiC, ten of this method's conduction edges were within about 0.8 eV, as often high as low. MgO's was about 3 eV too low, and that of an oxide of Al and Ti 1.5 eV too high. So a change in the barrier for electrons between insulators was no better than predicting none. "}, "run_times": ["r²SCAN and HSE06 on the channel's crystal (8 atoms): 8 s on 16 vCPUs (Intel Xeon).", "melt, quench and vibrations of the glass with PET-MAD, 6 runs (97 atoms): 1,928 to 1,986 s each on 4 vCPUs (AMD EPYC).", "r²SCAN relaxation of the glass in the DFT code, 6 runs (97 atoms): 87 to 364 s each on 16 vCPUs (AMD EPYC, Intel Xeon).", "levels of the glass in the DFT code, once with HSE06 and twice with dielectric-dependent PBE0, 6 runs (97 atoms): 186 to 723 s each on 16 vCPUs (AMD EPYC, Intel Xeon).", "melt and quench of the insulator on the channel with PET-MAD, 10 runs (274 atoms): 1,029 to 2,319 s each on 16 vCPUs (AMD EPYC, Intel Xeon).", "r²SCAN relaxation of the stack in the DFT code, 10 runs (370 atoms): 165 to 379 s each on 16 vCPUs (AMD EPYC, Intel Xeon)."]}